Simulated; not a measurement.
{"material": "amorphous As₄₀Sb₁₂S₄₈", "family": "chalcogenide glasses", "design": {"Ge": 0, "As": 40, "Sb": 12, "Si": 0, "Ga": 0, "chalcogens": {"S": 100}}, "nominal_atomic_percent": {"As": 40, "Sb": 12, "S": 48.0}, "method": "One small cell of this glass, which a learned potential quenched from the melt. r²SCAN-D3 in the DFT code relaxed the atoms without spin, in a cell whose volume the potential had set, and HSE06 was run on the result. A gap lies between a cell's highest filled and lowest empty levels at Γ. The gap without tail states leaves about four orbitals per hundred atoms out of each band. The formation energy is from the elements' crystals, with no correction. The quench is many orders of magnitude faster than any real melt's, and the glass has no hydrogen or pores, so a deposited film may be denser or lighter. This composition may crystallise or unmix when it is really melted. In tests r²SCAN-D3 lowered the potential's resting cells by 20 to 75 meV/atom, so the potential's structures are approximate. No glass with Sb and without Ge was compared with measurements. In such selenides this potential has given Sb four Se at 2.72 Å, where measured Ge–Ga–Sb–Se glasses have three at 2.58 Å, so this network may be its artefact.", "check_against_measurements": "None of these values has been checked against measurements.", "atoms_in_the_cell": {"As": 32, "S": 39, "Sb": 10}, "shows_crystalline_order": false, "formation_energy_ev_per_atom": -0.06, "r2scan_gap_ev": 1.28, "r2scan_gap_without_tail_states_ev": 1.73, "hse06_gap_ev": 1.71, "hse06_gap_without_tail_states_ev": 2.2, "relaxation": {"converged": true, "steps": 45, "energy_change_ev": -2.537, "largest_force_left_ev_per_angstrom": 0.04}, "structure_from_the_learned_potential": {"cubic_cell_side_angstrom": 13.129, "positions_angstrom": {"As": [[7.537, 0.213, 7.157], [0.168, 1.522, 5.114], [4.953, 12.944, 11.893], [10.039, 0.745, 4.496], [12.772, 11.962, 6.681], [8.209, 5.11, 12.213], [5.697, 7.322, 5.426], [11.115, 2.596, 5.686], [0.02, 5.086, 1.017], [11.6, 12.777, 1.714], [2.639, 12.293, 11.303], [1.643, 6.163, 10.611], [1.468, 10.787, 1.581], [2.798, 8.705, 2.197], [2.89, 0.519, 9.215], [7.24, 2.92, 11.493], [8.093, 5.304, 3.638], [12.298, 10.053, 1.984], [10.393, 3.942, 12.842], [7.719, 1.47, 4.94], [10.443, 11.117, 7.334], [4.019, 6.901, 10.473], [1.119, 8.141, 12.111], [11.604, 4.066, 3.747], [4.889, 3.584, 10.979], [11.402, 10.141, 12.803], [6.236, 6.102, 2.115], [4.493, 2.039, 12.968], [5.612, 5.784, 7.514], [10.637, 5.948, 6.353], [6.452, 10.783, 9.606], [3.478, 8.906, 11.87]], "S": [[10.726, 2.671, 11.002], [7.758, 9.734, 8.092], [9.587, 10.729, 5.275], [4.789, 5.989, 3.873], [0.769, 10.033, 6.875], [1.479, 3.751, 0.008], [7.9, 12.001, 10.855], [5.009, 1.231, 9.361], [12.407, 5.8, 4.954], [10.254, 12.087, 0.042], [0.998, 7.316, 8.807], [9.73, 0.169, 7.655], [6.766, 3.962, 6.848], [8.699, 5.817, 10.146], [1.793, 2.288, 10.12], [4.793, 5.615, 12.163], [6.492, 9.068, 11.119], [1.512, 11.839, 3.605], [1.589, 7.098, 0.925], [3.058, 10.363, 10.183], [5.192, 11.617, 0.581], [7.957, 7.029, 5.138], [11.664, 4.961, 8.288], [3.611, 4.854, 7.216], [6.954, 13.017, 3.534], [0.017, 12.588, 8.806], [12.883, 0.79, 0.252], [4.499, 2.654, 4.201], [0.624, 3.165, 3.536], [10.231, 1.474, 2.383], [11.028, 8.036, 7.08], [9.719, 8.615, 13.008], [9.683, 6.119, 2.271], [6.662, 2.253, 0.436], [6.706, 8.329, 1.957], [4.305, 12.69, 6.144], [11.855, 5.622, 12.375], [1.321, 2.455, 6.753], [1.733, 8.215, 4.082]], "Sb": [[4.625, 2.608, 6.694], [12.951, 1.943, 8.699], [4.473, 0.216, 3.838], [1.638, 1.748, 1.473], [11.707, 7.309, 9.32], [7.368, 10.58, 12.871], [9.48, 3.698, 9.115], [2.589, 10.262, 5.245], [7.226, 10.941, 5.96], [9.177, 8.526, 2.346]]}}, "structure_relaxed_by_dft": {"cubic_cell_side_angstrom": 13.129, "positions_angstrom": {"As": [[7.779, 13.111, 7.701], [0.454, 1.388, 4.823], [5.024, 0.115, 11.81], [9.639, 0.962, 4.219], [12.77, 12.025, 6.427], [8.32, 5.302, 11.749], [6.431, 7.448, 6.438], [11.307, 2.351, 5.409], [13.11, 5.209, 1.044], [11.827, 12.098, 2.845], [2.76, 12.491, 11.122], [1.933, 6.24, 10.05], [1.344, 10.321, 0.922], [2.598, 8.313, 1.847], [3.196, 0.622, 8.994], [7.273, 3.118, 11.24], [7.272, 5.332, 3.592], [12.368, 9.801, 2.008], [10.294, 4.097, 12.746], [7.49, 1.091, 5.483], [10.725, 10.934, 7.361], [4.275, 7.182, 10.21], [1.188, 7.937, 11.701], [11.299, 3.603, 3.298], [4.874, 3.773, 10.805], [10.866, 10.478, 0.185], [5.457, 6.931, 2.923], [4.582, 2.349, 12.92], [5.946, 5.395, 8.033], [10.454, 5.55, 6.24], [6.801, 10.938, 10.051], [3.57, 8.996, 11.772]], "S": [[10.925, 2.725, 11.079], [8.076, 9.628, 8.683], [9.516, 10.705, 5.48], [4.704, 7.149, 5.015], [0.557, 10.094, 5.876], [0.751, 3.462, 12.998], [8.249, 12.068, 11.407], [5.195, 1.508, 9.297], [11.48, 5.701, 4.287], [9.804, 11.656, 1.871], [1.186, 7.532, 8.328], [10.0, 13.007, 7.997], [7.124, 3.826, 6.884], [9.052, 5.61, 9.642], [1.864, 2.244, 9.973], [4.881, 5.89, 11.941], [6.504, 9.25, 11.543], [2.074, 11.573, 2.648], [1.82, 6.631, 0.341], [3.279, 10.492, 10.126], [5.087, 11.998, 0.607], [8.158, 6.793, 5.138], [12.094, 4.77, 8.073], [3.952, 4.744, 7.287], [6.748, 12.759, 3.931], [0.345, 12.337, 8.573], [12.208, 0.661, 1.321], [4.784, 2.894, 3.981], [1.182, 3.075, 3.418], [9.152, 2.796, 2.993], [10.88, 7.686, 6.847], [9.548, 8.641, 0.106], [8.669, 5.943, 1.938], [6.79, 2.623, 0.283], [6.584, 8.854, 2.489], [3.377, 12.773, 5.448], [11.695, 5.896, 12.551], [1.416, 2.361, 6.596], [1.545, 7.885, 3.651]], "Sb": [[4.994, 2.594, 6.464], [0.014, 1.668, 8.516], [4.462, 0.538, 3.403], [1.356, 1.629, 1.429], [11.98, 7.107, 8.983], [7.225, 10.858, 0.192], [10.042, 3.466, 8.931], [2.744, 10.36, 4.714], [7.306, 10.679, 6.568], [9.055, 8.309, 2.512]]}}, "run_times": ["a learned potential's quench at 0.5 K/ps in LAMMPS, 4 melts to a run, 4 runs (400 atoms): 7,022 to 7,232 s each on 4 vCPUs (AMD EPYC).", "a learned potential's quench of 6 small cells in LAMMPS (81 atoms): 317 s on 4 vCPUs (AMD EPYC).", "r²SCAN-D3 relaxation, 6 runs (78 to 81 atoms): 113 to 317 s each on 16 vCPUs (AMD EPYC, Intel Xeon).", "r²SCAN-D3 single point, 6 runs (78 to 81 atoms): 7 to 13 s each on 16 vCPUs (AMD EPYC).", "HSE06 single point, 6 runs (78 to 81 atoms): 23 to 54 s each on 16 vCPUs (AMD EPYC, Intel Xeon)."]}